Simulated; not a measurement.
{"formula": "NaLi3Th2Se6", "space_group": "C2/m", "property": "refractive index and optical absorption", "method": {"name": "r²SCAN by independent particles, moved to HSE06's gap, without excitons, local fields, phonons or spin–orbit coupling", "program": "dft", "known_error": "In our tests on 54 crystals with direct gaps over 1.2 eV, it missed the refractive index measured below the gap by 3% on average, while Abbe numbers were about a quarter too high, and absorption near the edge was often only half the measured."}, "notes": ["The onsets share the error of HSE06's gap. In our tests on 150 semiconductors to which it gave 1 to 4 eV, HSE06 missed the measured gap by 0.3 eV on average, and was up to about 1 eV too narrow in ionic ones.", "Coordinates of k are in the reciprocal axes of the conventional cell.", "The remaining notes are on the crystal's structure and ground state.", "The gap in r²SCAN is typically 20 to 30% too narrow, by our tests."], "structure": {"cell": {"a": 17.502, "b": 4.238, "c": 8.222, "beta": 101.76}, "sites": [["Na", "2a", 0, 0, 0], ["Li", "2c", 0, 0, 0.5], ["Li", "4i", 0.3407, 0, 0.1647], ["Th", "4i", 0.3442, 0, 0.6808], ["Se", "4i", 0.1681, 0, 0.5757], ["Se", "4i", 0.1748, 0, 0.0893], ["Se", "4i", 0.4954, 0, 0.2603]], "relaxed_in": "r²SCAN", "starting_structure": "a calculated one from the Alexandria database"}, "values": {"refractive_index_at_long_wavelengths": 2.44, "electronic_permittivity": 5.96, "refractive_index_at_589_nm": 2.63, "refractive_index_at_589_nm_by_polarisation": {"at 4° from c": 2.53, "along b": 2.67, "nearly perpendicular to the bc plane": 2.67}, "birefringence_at_long_wavelengths": 0.122, "birefringence_at_589_nm": 0.142, "abbe_number": null, "onset_of_direct_absorption_at_1_per_μm_eV": 2.84, "onset_above_band_gap_eV": 0.67, "onset_of_direct_absorption_at_10_per_μm_eV": 3.45, "direct_absorption_at_589_nm_per_μm": 0, "efficiency_of_an_ideal_solar_cell_0.5_μm_thick_by_direct_absorption_percent": 5.9}, "ground_state": {"method": "r²SCAN", "program": "dft", "energy_above_hull_meV_per_atom": 43, "magnetic_order": "none"}, "notes_on_the_results": {"notes": ["Every transition is moved up by 0.34 eV, which makes the least direct gap 2.35 eV, as in HSE06. The band gap in HSE06 is 2.18 eV, and without phonons nothing is absorbed between the two.", "The transition across r²SCAN's least direct gap, at the zone-boundary point k = (1, 0, 0), is forbidden or nearly so: its Kane energy 2|p|²/m is under 0.01 eV. The first transition at that point whose mean Kane energy is 1 eV or more lies 1.39 eV higher.", "Direct absorption that is under 1 per μm, but can still matter in a thick piece, begins at the least direct gap of 2.35 eV.", "Some polarisation reaches 1 per μm at 2.82 eV, and at 3.07 eV all of them do, a spread of 0.25 eV. The first polarisation lies along b and the last nearly perpendicular to the bc plane, 90° apart.", "Up to 9 eV, the mean ε₂, smoothed by 0.1 eV, has peaks of 8.1 at 3.9 eV, 8.4 at 5.2 eV and 9.6 at 7.1 eV.", "The mean index rises by 0.1711 from 656 to 486 nm, for an Abbe number of 9.5, which doesn't count, since the crystal absorbs at or near those wavelengths.", "Sunlight (AM1.5G) offers 11.0 mA/cm² above the band gap of 2.18 eV, of which a film 500 nm thick on a mirror, with no reflection at its front, absorbs 3.5 by direct transitions. With only the radiative loss of a perfect absorber with that gap, a film's efficiency would be 5.9%."]}, "run_times": {"this_property": ["HSE06 single point with band energies (12 atoms, 36 k-points, bands at 3 k-points): 55 s on 16 vCPUs (Intel Xeon).", "r²SCAN single point with independent-particle optics (12 atoms, 60 k-points, 30-point k-mesh for the optics, 148 bands, k·p interpolation between the k-points): 2.1 min on 4 vCPUs (Intel Xeon).", "r²SCAN single point with independent-particle optics (12 atoms, 60 k-points, 1 k-point for the optics, 46 empty bands): 38 s on 4 vCPUs (Intel Xeon).", "Together these used 26 vCPU-minutes."]}}